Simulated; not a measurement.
{"formula": "CaY5Mg6", "space_group": "Immm", "property": "magnetic moments under pressure", "method": {"name": "r²SCAN, from cells of slightly less and more volume with the shape and atoms relaxed, at 0 K", "program": "dft", "known_error": "In our tests of r²SCAN on three strongly magnetic metals, the net moment's fall with pressure was within 12% of the measured one in two of them, but three times too small in YFe₂, and in 29 crystals whose d ln m/d ln V was 1 or more, another meta-GGA found no magnetic order in half, and typically differed by a factor of two in the rest."}, "notes": ["The remaining notes are on the crystal's structure and ground state.", "r²SCAN can give a metal moments that are too large, or that the real one lacks, and can choose the wrong order."], "values": {"log_moment_slope_with_log_volume": 0.36, "hydrostatic_bulk_modulus_GPa": 41.1}, "structure": {"cell": {"a": 5.436, "b": 7.671, "c": 16.279}, "sites": [["Ca", "2a", 0, 0, 0], ["Y", "2d", 0.5, 0, 0.5], ["Y", "4i", 0, 0, 0.3326], ["Y", "4j", 0.5, 0, 0.1665], ["Mg", "4h", 0, 0.243, 0.5], ["Mg", "8l", 0, 0.2526, 0.1681]], "relaxed_in": "r²SCAN", "starting_structure": "a calculated one from the Alexandria database"}, "ground_state": {"method": "r²SCAN", "program": "dft", "energy_above_hull_meV_per_atom": 9, "magnetic_order": "ferromagnetic"}, "notes_on_the_results": {"notes": ["With 2% less and more volume (steps of 0.02 in ln V), and the shape and atoms relaxed, in the same magnetic order, the pressure changes by +0.85 and −0.79 GPa, which is a bulk modulus of 41.1 GPa. Each 1% of volume changes a by 0.34%, b by 0.32% and c by 0.34%.", "The integral of the spin density's size, which is 0.13 μB per atom, changes by −0.82% when squeezed and by +0.62% when stretched, so d ln m/d ln V is 0.36. The net moment changes by 0.000 and +0.002 μB per formula unit."]}, "run_times": {"this_property": ["r²SCAN relaxation in a fixed cell, 8 runs (12 atoms, 243 k-points, spin-polarised): from 35 s (2 steps) to 50 s (3 steps) on 16 vCPUs (AMD EPYC), summing to 5.4 min."]}}